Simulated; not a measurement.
{"formula": "IrHCl4", "space_group": "C2/c", "property": "orbital make-up of the electronic states", "method": {"name": "r²SCAN+rVV10, with Löwdin's projections of the states", "program": "our DFT code", "known_error": "In our tests on 61 crystals, our DFT code and VASP agreed within 0.05 eV on a centre and 1 point on a share nine times in ten, but another choice of orbitals often changes a share by 10 to 60% of itself, and typically moves a centre by 0.1 eV, or by 0.3 for an early metal's d and 0.7 for a metal's p."}, "notes": ["Our DFT code projects the states on free atoms' orbitals, made orthogonal by Löwdin's method, and our own script averages over energy, so counts and shares are approximate.", "A shell's centre is the mean energy of the middle 80% of its filled states, over all its element's atoms, and its marks are the means around their 10% and 90% points. Its count includes its share of the bonds, so a formally empty shell has one too.", "Energies are from the valence-band top, and states are counted down to −12 eV, or −17 for Cl 3p. A shell may have gaps between its marks, so its centre is a mean and needn't be a level. Weight in a distant band can pull a mark far out, and the centre too.", "The shares of the highest filled and the lowest empty state are means over any states that are degenerate with them. Those within 0.3 eV can differ, since a flatter band nearby can outweigh that state.", "The rest of the states lies in shells that aren't named, such as most elements' outer s, or in no orbital, as between the atoms. Most metals' empty p shells aren't projected on, so their neighbours' counts and shares take in part of that weight.", "These states are calculated without spin–orbit coupling, which would split Ir 5d.", "The remaining notes are on the crystal's structure and ground state.", "In our tests on compounds of Rh, Ir, Pd, Pt or Au with oxygen or a halogen, the gap in r²SCAN+rVV10 was typically 30 to 50% narrower than HSE06's, which may itself be too wide."], "values": {"filled_shells": {"Ir 5d": {"electrons_per_atom": 7.4, "centre_eV": -2.4, "lower_mark_eV": -5.7, "upper_mark_eV": -0.2}, "H 1s": {"electrons_per_atom": 0.5, "centre_eV": -6.83, "lower_mark_eV": -7.2, "upper_mark_eV": -4.1}, "Cl 3p": {"electrons_per_atom": 5.3, "centre_eV": -3.64, "lower_mark_eV": -6.2, "upper_mark_eV": -1.4}}, "shares_within_0.3_eV_of_the_valence_band_top_percent": {"Ir 5d": 61, "Cl 3p": 38, "the rest": 1}, "shares_within_0.3_eV_of_the_conduction_band_bottom_percent": {"Ir 5d": 54, "Cl 3p": 38, "the rest": 7}, "shares_of_the_highest_filled_state_percent": {"Ir 5d": 59, "Cl 3p": 39, "the rest": 2}, "shares_of_the_lowest_empty_state_percent": {"Ir 5d": 59, "Cl 3p": 32, "the rest": 9}}, "structure": {"cell": {"a": 5.486, "b": 16.433, "c": 6.117, "beta": 95.79}, "sites": [["Ir", "4e", 0, 0.0521, 0.25], ["H", "4e", 0, 0.6487, 0.25], ["Cl", "8f", 0.2327, 0.049, 0.5947], ["Cl", "8f", 0.2443, 0.1539, 0.1132]], "relaxed_in": "r²SCAN+rVV10", "starting_structure": "a calculated one from the Alexandria database"}, "ground_state": {"method": "r²SCAN+rVV10", "program": "our DFT code", "energy_above_hull_meV_per_atom": 54, "magnetic_order": "none"}, "run_times": {"this_property": ["Our DFT code, r²SCAN+rVV10 single point with density of states (12 atoms, 100 k-points, 1,089-point k-mesh for the density of states): 39 s on 16 vCPUs (Intel Xeon)."]}}